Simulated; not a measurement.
{"material": "A free film of wurtzite (P6₃mc) AlN with (10-10) faces, 6 layers of cations thick, at +2% biaxial strain, bare", "series": ["A free film of wurtzite (P6₃mc) AlN with (10-10) faces, 6 layers of cations thick, bare. What changes is the strain.", "A free film of a compound in the phase wurtzite (P6₃mc) with (10-10) faces, 6 layers of cations thick, at +2% biaxial strain, bare. What changes is the compound."], "method": "Plane-wave PAW DFT in VASP 6.6.1, with static nuclei and a 600 eV cutoff, on a neutral periodic film of Al12N12 with 14 Å of vacuum and a dipole correction. It was cut from the crystal's r²SCAN+rVV10 structure (indexed on a cell of 3.102, 3.102 and 4.970 Å at 90.0°, 90.0° and 120.0°), with a face of 3.164 × 5.069 Å at 90.0°. Energies are on a 4×2 k-mesh that is shifted off Γ. Levels are on a 4×4 one with Γ, which can miss a band's edge, and so are HSE06's energies, as differences from r²SCAN+rVV10's. One-shot HSE06 is HSE06's energy and levels on r²SCAN+rVV10's orbitals, without self-consistency. There is no vibrational energy, substrate or electrode. The learned potential PET-MAD, with an electrostatic term of ours, relaxed 283 arrangements of a face on 2 cuts of the crystal, with the inside held, and then 27 whole films. It also relaxed 3 starts made from the forms that like films take at another thickness or strain, in a smaller cell or in a like compound. With steps from PET-MAD, r²SCAN+rVV10 relaxed 1 structure. No larger cell was searched, and no other phase unless this film or a like one fell into it. Every atom was free, with no symmetry. The other functionals' values are single points on that structure and on its crystal's. By our own marks, a film keeps its phase if at most a twentieth of its middle layers' bonds break, as few are new, and as vectors they lie within 0.28 Å of the crystal's on average. A bond that moves by over 1.2 Å counts as broken.", "known_errors": ["r²SCAN+rVV10's bare surface energies, as means over Wulff shapes, against 17 measured on oxides, nearly all by calorimetry on powders: 28% off on average (our mark is 25%), and 7 are too large in size; the changes between them are 79% off (mark 50%), and 37 of 49 go the right way. This missed our marks. The measurements disagree too: monoclinic ZrO2 has 3.45 J/m² by its heat of solution (Radha et al., 2009), and 1.93 by that of adsorbing water (Drazin and Castro, 2015).", "r²SCAN+rVV10's shifts of the outer atoms, against 18 from diffraction on TiO2, Al2O3, MgO and ZnO: 64% off on average (our mark is 40%), and 12 are too large in size; 16 of 18 have the right sign. This missed our marks.", "The crystals' ionisation energies in HSE06, one-shot or self-consistent, against 9 from photoemission on oxides and GaN: 7% off on average (our mark is 10%), and 3 are too large in size; the changes between them are 71% off (mark 50%), and 24 of 27 go the right way. This missed our marks.", "A search with twice the effort, from another seed, found a lower form, by over 0.02 J/m², in 0 of 40 bare films that keep their phase. The largest gain was 0.00 J/m², or 0% of their mean surface energy.", "The records give the forms so found, but a film with no such start may have missed as much.", "In PBEsol, Quantum ESPRESSO's energies for each area differ from VASP's by 1.1% on average, in 82 of our bare films.", "On average over the 39 of our bare AlN films that had both, one-shot HSE06 differs from self-consistent HSE06 by 0.2% in the energy for each area, +0.12 eV (+1.9%) in the ionisation energy and +0.01 eV (+0.3%) in the gap."], "thickness_at_the_crystal's_density_nm": 1.59, "r²SCAN+rVV10_phase": "Of the 24 bonds that its middle has as cut, it has broken 0, and it has made 0 new. As vectors they lie 0.03 Å from the crystal's. The coordination there is 4.0. So it keeps its phase.", "energies": {"about": "The film's energy over that of its crystal under the same strain, for the area of its two faces, so it's their mean.", "surface_energy_J_per_m2": {"r²SCAN+rVV10": 2.345, "r²SCAN": 2.15, "PBEsol": 2.12, "LDA": 2.19, "one-shot HSE06": 2.065, "HSE06": 2.061, "spread_as_percent_of_the_main_value": 12}, "the_compound's_usual_phase": "wurtzite (P6₃mc)", "the_film's_energy_over_that_phase's_crystal_meV_per_cation": {"r²SCAN+rVV10": 412.9, "r²SCAN": 378.0, "PBEsol": 366.3, "LDA": 391.9, "one-shot HSE06": 365.5, "HSE06": 364.8}, "its_own_crystal's_part_of_that_meV_per_cation": {"r²SCAN+rVV10": 21.7, "r²SCAN": 19.3, "PBEsol": 12.7, "LDA": 26.6, "one-shot HSE06": 20.9, "HSE06": 21.0}}, "r²SCAN+rVV10_stress": {"about": "The film's stress beyond its crystal's, as the mean of its two faces. It's positive where a face would shrink, and x is along the cell's first axis.", "surface_stress_N_per_m": {"xx": -3.29, "yy": -7.08, "xy": 0.0}, "the_crystal's_own_GPa": {"xx": 8.15, "yy": 8.46, "xy": 0.0}}, "r²SCAN+rVV10_polarisation": {"cations'_mean_shift_against_the_anions_along_x_y_and_the_normal_A": {"in_the_crystal": [0.0, 0.614, 0.0], "in_the_film's_middle": [0.0, 0.616, 0.0]}, "about_that_shift": "The film's is the crystal's, plus the mean change in each middle cation's offset from the centre of the 5 anions that are its nearest in the unstrained crystal.", "that_shift_in_the_middle_along_the_crystal's_as_percent_of_it": 100}, "levels_eV": {"the_top's_vacuum_over_the_bottom's": {"r²SCAN+rVV10": 0.0, "r²SCAN": 0.0, "PBEsol": 0.0, "LDA": 0.0, "HSE06": 0.0}, "about_the_edges": "Against the vacuum beside each face. The film's own edges are its last filled and first empty levels, wherever in the film they lie. The crystal's edges are those of the bulk, placed by the mean potential at the middle layers' cations, so they leave out surface states and confinement.", "the_film's_own_edges": {"r²SCAN+rVV10": {"top": {"ionisation_energy": 5.89, "electron_affinity": 2.36}, "bottom": {"ionisation_energy": 5.89, "electron_affinity": 2.36}, "gap": 3.53}, "one-shot HSE06": {"top": {"ionisation_energy": 6.46, "electron_affinity": 2.22}, "bottom": {"ionisation_energy": 6.46, "electron_affinity": 2.22}, "gap": 4.24}, "HSE06": {"top": {"ionisation_energy": 6.35, "electron_affinity": 2.11}, "bottom": {"ionisation_energy": 6.35, "electron_affinity": 2.11}, "gap": 4.24}}, "the_crystal's_edges": {"r²SCAN+rVV10": {"top": {"ionisation_energy": 6.4, "electron_affinity": 1.69}, "bottom": {"ionisation_energy": 6.4, "electron_affinity": 1.69}, "gap": 4.71}, "one-shot HSE06": {"top": {"ionisation_energy": 6.97, "electron_affinity": 1.59}, "bottom": {"ionisation_energy": 6.97, "electron_affinity": 1.59}, "gap": 5.38}, "HSE06": {"top": {"ionisation_energy": 6.85, "electron_affinity": 1.43}, "bottom": {"ionisation_energy": 6.85, "electron_affinity": 1.43}, "gap": 5.43}}}, "r²SCAN+rVV10_structure": {"about": "Coordinations are Hoppe's effective ones, with their weighted bond lengths. An anion's charge is Bader's, with its hydrogens'. A face's anions are those down to 1.2 Å under its outer layer of cations.", "space_group_within_0.05_A": "Pmc2_1", "its_cut_leaves_two_like_faces": true, "the_crystal": {"coordination": 4.0, "bond_A": 1.905, "bader_charge_e": 2.41, "anions": ["2 N on 4 cations at 1.91 Å, -2.41 e"]}, "layers_of_cations_from_the_top": {"coordination": [3.4, 4.0, 4.0, 4.0, 4.0, 3.4], "bond_A": [1.837, 1.891, 1.906, 1.906, 1.891, 1.837], "bader_charge_e": [2.39, 2.41, 2.41, 2.41, 2.41, 2.39]}, "spacings_between_them_A": [2.571, 2.624, 2.647, 2.624, 2.571], "their_changes_from_the_crystal's_percent": [-3.2, -1.2, -0.3, -1.2, -3.2], "each_face's_anions_and_any_foreign_ones_inside": {"top": ["1 N on 3 cations at 1.80 Å, -2.35 e", "1 N on 4 cations at 1.87 Å, -2.42 e"], "bottom": ["1 N on 3 cations at 1.80 Å, -2.35 e", "1 N on 4 cations at 1.87 Å, -2.42 e"]}, "cell_A": [[3.164, 0.0, 0.0], [0.0, 5.069, 0.0], [0.0, 0.0, 27.9]], "fractional_positions": {"N": "0.9976 0.9903 0.7492; 0.4976 0.4894 0.7246; 0.4976 0.8818 0.6559; 0.9976 0.3804 0.6278; 0.9976 0.8826 0.5625; 0.4976 0.3825 0.5325; 0.4976 0.8824 0.4675; 0.9976 0.3825 0.4375; 0.9976 0.8802 0.3722; 0.4976 0.3817 0.3441; 0.4976 0.9892 0.2755; 0.9976 0.4901 0.2508", "Al": "0.9976 0.3335 0.7413; 0.4976 0.8664 0.7260; 0.4976 0.5117 0.6555; 0.9976 0.0025 0.6275; 0.9976 0.5046 0.5629; 0.4976 0.0030 0.5320; 0.4976 0.5030 0.4681; 0.9976 0.0045 0.4371; 0.9976 0.5024 0.3725; 0.4976 0.0115 0.3445; 0.4976 0.3661 0.2740; 0.9976 0.8332 0.2587"}}, "run_times": ["a crystal's r²SCAN+rVV10 relaxation in VASP, with steps from PET-MAD, 2 runs (4 atoms): 162 to 194 s each on 8 vCPUs (AMD EPYC).", "a search of the faces with the learned potential PET-MAD, 3 runs (24 atoms): 72 to 135 s each on 16 vCPUs (AMD EPYC, Intel Xeon).", "a film's r²SCAN+rVV10 relaxation in VASP, with steps from PET-MAD (24 atoms): 241 s on 16 vCPUs (Intel Xeon).", "relaxations with the learned potential PET-MAD, 2 runs (24 atoms): 22 to 27 s each on 8 vCPUs (AMD EPYC, Intel Xeon).", "a film's single points in VASP, in r²SCAN+rVV10, r²SCAN, PBEsol and the LDA, with Bader's charges by critic2 (24 atoms): 207 s on 16 vCPUs (AMD EPYC).", "a film's one-shot HSE06 single point in VASP, after one in r²SCAN+rVV10 (24 atoms): 148 s on 16 vCPUs (AMD EPYC).", "a film's HSE06 single point in VASP, after one in r²SCAN+rVV10 (24 atoms): 665 s on 32 vCPUs (AMD EPYC).", "a crystal's single points in VASP, in r²SCAN+rVV10, r²SCAN, PBEsol and the LDA, with Bader's charges by critic2, 3 runs (4 atoms): 86 to 229 s each on 8 vCPUs (AMD EPYC, Intel Xeon).", "a crystal's one-shot HSE06 single point in VASP, after one in r²SCAN+rVV10, 3 runs (4 atoms): 47 to 73 s each on 8 vCPUs (AMD EPYC, Intel Xeon).", "a crystal's HSE06 single point in VASP, after one in r²SCAN+rVV10, 3 runs (4 atoms): 214 to 245 s each on 16 vCPUs (AMD EPYC)."]}